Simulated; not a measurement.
{"material": "amorphous SiO₂/largely crystalline HfO₂ with an oxide layer of 75% Y and 25% Li", "family": "dipole layers between amorphous silica and largely crystalline hafnia", "design": {"dopant": "Li", "codopant": "Y", "share": 75}, "added_cations_1e14_per_cm2": {"Li": 1.81, "Y": 5.44}, "method": "Learned potentials made this structure. NEP89 quenched the two films, and PET-MAD relaxed them, and then, with every mass set to 25 u, melted the middle of the stack at 5000 K, held it at 3200 K for 4.5 ps, cooled it to 1400 K in 9 ps and then to 100 K, and relaxed it. r²SCAN at 500 eV (PAW, Γ point, dipole correction) then relaxed it for up to 12 steps, towards 0.12 eV/Å. Atoms tagged 0 stayed where the potentials put them, and those tagged 2 moved as one body. The undoped stacks' and crystalline oxides' values were calculated beforehand in the DFT code, with the same PAW files. A threshold shift is the vacuum step of a blank, which is the same stack with a layer of HfO₂, less this stack's.", "check_against_measurements": "This method missed its check: for six elements, differences between mean shifts were 0.32 V off, where 0.25 was allowed and predicting no change gives 0.44. That supports a large change's direction, and not its size. The other quantities are unchecked. No measured shift was compared for Li. Measured with Y alone, in other stacks: −0.14 V for 0.1 nm of its oxide, and −0.22 V for 0.7 nm (Zheng et al., IEEE Transactions on Electron Devices, 2022).", "limits": "There is no silicon channel, gate metal or fixed charge, and the layer was put at the interface by hand. The potentials have no explicit long-range electrostatics. PET-MAD's energies favour large dipoles more than r²SCAN's do, so it probably exaggerates differences between layers. The slab's free faces can set its gap. The melt's height is fixed by an assumed volume for each oxide, which the added thickness mostly repeats.", "note": "This is one small glass. Its step scatters from glass to glass by 0.6 to 1.2 V, depending on the layer, so only the mean of many is a prediction. A state's shares are as the DFT code divides it among the atoms, and another division would give other shares.", "zero_of_the_shifts": "The blank only adds HfO₂ to HfO₂, which should shift nothing, yet its vacuum step lies 0.26 ± 0.05 V from that of the stack with no layer, for an unknown cause. So the zero of these shifts is unsure by about that much, and those from the blank were mostly more negative than the measured ones.", "threshold_shift_of_all_cells_V": {"mean": -0.529, "standard_error": 0.073, "cells": 128, "mean_from_the_stack_with_no_layer": -0.265}, "r2SCAN": {"vacuum_step_hafnia_less_silica_eV": -2.028, "slab_gap_eV": 3.689, "highest_filled_state_shares": {"Si": 0.0, "O": 0.96, "Hf": 0.03, "Y": 0.01, "Li": 0.0}, "lowest_empty_state_shares": {"Si": 0.0, "O": 0.42, "Hf": 0.58, "Y": 0.0, "Li": 0.0}, "threshold_shift_V": 0.52, "largest_force_left_eV_per_angstrom": 0.117, "dopants": {"Li": {"effective_coordination_number": 2.98, "oxygen_bond_angstrom": 1.937, "share_of_its_oxygens_on_Si": 0.5, "share_of_its_oxygens_on_Hf": 0.67}, "Y": {"effective_coordination_number": 5.79, "oxygen_bond_angstrom": 2.308, "share_of_its_oxygens_on_Si": 0.57, "share_of_its_oxygens_on_Hf": 0.5}}, "Si_O_Si_bridges": 40, "oxygens_on_one_Si": 16, "O_O_bonds": 0}, "structure_from_the_learned_potentials": {"cell_angstrom": [10.5, 10.5, 29.0], "elements": "Si O O O O O O Si O Si O O Si O Si Si O O O O O O O Si O Si Si Si O Si O O Si O Si O O O Si Si O O O O O O Si Si O O O O O O Si Si O O O O O Si Si O O O O Si O Si O Si O Hf Hf O Hf Hf Hf O O Hf Hf O O Hf Hf O Hf O O O O O O O Hf O Hf Hf O O O Hf O O O O O O Hf O O Hf O O O Hf O O O Hf O O O Hf O Hf O O O O O O O Hf Hf O Hf Hf O O O O Y Y Li O Y O O Y Y O O Y O O O O Li O", "tags": "000101010101000101100110101010011100000101101001111000110010110010111110122221212221221211212122211112212211221111111222222112211121212112212111111111111111111111", "positions_angstrom": [[4.192, 7.309, 6.444], [10.113, 2.678, 7.12], [5.676, 0.878, 5.322], [4.201, 4.308, 12.147], [7.445, 2.252, 6.827], [2.565, 10.144, 10.799], [2.158, 2.069, 6.598], [3.534, 8.897, 11.111], [2.629, 6.923, 6.216], [3.16, 1.799, 15.272], [1.363, 6.406, 8.544], [2.196, 5.35, 10.822], [7.486, 5.762, 8.778], [6.693, 7.176, 8.665], [5.198, 10.013, 6.141], [8.821, 0.226, 9.915], [8.448, 8.192, 6.577], [7.774, 5.267, 10.294], [0.672, 9.89, 12.566], [10.499, 6.681, 6.176], [5.989, 3.708, 5.454], [3.476, 2.348, 10.902], [2.678, 7.679, 10.481], [3.377, 1.341, 7.394], [8.56, 7.48, 16.029], [1.363, 6.176, 6.916], [1.048, 0.079, 11.146], [5.959, 2.256, 6.204], [5.591, 2.162, 12.626], [1.162, 3.162, 7.28], [6.44, 9.789, 7.162], [7.484, 6.871, 12.368], [1.416, 6.676, 10.146], [10.386, 10.14, 10.092], [8.837, 1.728, 7.424], [5.156, 6.067, 6.084], [8.263, 9.516, 8.98], [6.666, 4.734, 7.824], [5.213, 7.354, 9.282], [9.406, 8.38, 14.998], [4.788, 8.552, 5.537], [7.388, 4.071, 12.6], [4.79, 5.978, 10.08], [4.737, 2.256, 7.304], [8.22, 10.496, 11.364], [1.644, 3.34, 8.835], [6.424, 5.077, 6.23], [6.569, 3.099, 13.597], [5.836, 0.064, 17.999], [5.677, 4.103, 14.541], [2.912, 0.22, 14.992], [8.926, 6.031, 8.094], [8.643, 1.626, 9.032], [3.774, 10.405, 6.81], [4.11, 2.699, 12.316], [8.049, 5.39, 11.912], [4.245, 7.67, 8.041], [7.83, 5.786, 5.729], [5.005, 8.6, 10.379], [1.404, 4.589, 6.593], [9.473, 5.094, 14.995], [10.37, 5.698, 13.786], [8.938, 6.659, 6.584], [8.978, 0.225, 6.812], [1.054, 1.702, 10.908], [2.813, 1.052, 8.891], [9.618, 5.291, 12.388], [2.216, 2.196, 9.881], [1.44, 5.455, 13.963], [3.731, 5.666, 11.292], [3.976, 6.582, 12.592], [8.029, 9.513, 7.37], [2.126, 10.402, 17.644], [9.509, 1.634, 23.252], [4.262, 9.468, 22.151], [0.763, 8.029, 23.675], [6.01, 1.633, 23.252], [8.375, 5.553, 16.56], [9.509, 6.884, 23.251], [2.792, 8.391, 19.096], [2.511, 8.351, 21.858], [7.759, 9.471, 22.154], [2.511, 6.88, 23.248], [5.831, 3.09, 18.533], [0.757, 5.588, 23.617], [0.76, 4.217, 22.149], [9.375, 6.788, 19.669], [7.755, 5.59, 23.624], [5.856, 1.28, 19.538], [3.745, 1.67, 19.332], [7.761, 2.783, 23.678], [10.211, 7.394, 13.854], [6.011, 3.103, 21.863], [4.141, 4.417, 16.593], [7.762, 8.032, 23.678], [4.26, 8.029, 23.677], [7.759, 4.22, 22.152], [0.626, 3.518, 19.319], [4.383, 6.569, 16.937], [9.184, 3.112, 18.773], [7.308, 6.924, 19.492], [2.51, 3.101, 21.857], [4.258, 2.78, 23.676], [6.044, 8.532, 19.122], [7.756, 0.341, 23.627], [9.498, 0.381, 21.667], [3.263, 2.579, 13.767], [4.83, 6.806, 19.146], [0.763, 2.779, 23.676], [2.506, 0.376, 21.666], [2.803, 6.522, 19.775], [4.095, 4.569, 19.994], [7.87, 4.323, 20.032], [6.002, 3.278, 16.448], [4.598, 9.706, 20.093], [2.537, 5.961, 17.885], [0.237, 9.055, 15.682], [0.761, 9.467, 22.15], [9.509, 8.355, 21.863], [6.006, 0.38, 21.666], [0.757, 0.338, 23.619], [4.26, 4.218, 22.15], [2.507, 5.626, 21.665], [2.091, 2.488, 16.25], [8.095, 3.516, 17.062], [6.011, 6.881, 23.251], [6.004, 5.63, 21.665], [6.077, 5.097, 19.394], [9.605, 8.541, 18.647], [0.76, 9.976, 20.095], [4.261, 0.338, 23.622], [6.364, 5.434, 17.281], [6.011, 8.354, 21.863], [7.576, 9.571, 20.048], [9.498, 5.63, 21.666], [4.569, 9.9, 16.324], [9.367, 10.462, 19.462], [9.51, 3.105, 21.863], [2.51, 1.631, 23.249], [2.695, 10.42, 19.507], [4.26, 5.587, 23.621], [5.541, 8.259, 17.208], [7.936, 1.642, 19.627], [9.92, 1.269, 18.097], [5.642, 7.877, 13.449], [2.699, 3.457, 18.267], [0.846, 1.046, 16.848], [3.105, 8.226, 16.138], [9.256, 8.597, 11.948], [8.498, 9.283, 14.037], [4.623, 1.684, 16.062], [3.567, 5.02, 14.265], [1.219, 8.318, 17.618], [3.79, 9.053, 12.703], [9.516, 5.533, 18.139], [1.996, 8.963, 14.149], [5.664, 9.635, 14.805], [4.883, 6.622, 15.025], [0.833, 6.812, 19.871], [0.101, 7.263, 10.795], [7.273, 0.252, 14.418], [7.162, 2.188, 14.784]]}, "structure_after_r2SCAN": {"cell_angstrom": [10.5, 10.5, 29.0], "elements": "Si O O O O O O Si O Si O O Si O Si Si O O O O O O O Si O Si Si Si O Si O O Si O Si O O O Si Si O O O O O O Si Si O O O O O O Si Si O O O O O Si Si O O O O Si O Si O Si O Hf Hf O Hf Hf Hf O O Hf Hf O O Hf Hf O Hf O O O O O O O Hf O Hf Hf O O O Hf O O O O O O Hf O O Hf O O O Hf O O O Hf O O O Hf O Hf O O O O O O O Hf Hf O Hf Hf O O O O Y Y Li O Y O O Y Y O O Y O O O O Li O", "tags": "000101010101000101100110101010011100000101101001111000110010110010111110122221212221221211212122211112212211221111111222222112211121212112212111111111111111111111", "positions_angstrom": [[4.192, 7.309, 6.444], [10.113, 2.678, 7.12], [5.676, 0.878, 5.322], [4.24, 4.385, 12.056], [7.445, 2.252, 6.827], [2.511, 10.115, 10.732], [2.158, 2.069, 6.598], [3.511, 8.905, 11.07], [2.629, 6.923, 6.216], [3.112, 2.002, 15.168], [1.363, 6.406, 8.544], [2.189, 5.376, 10.817], [7.486, 5.762, 8.778], [6.693, 7.176, 8.665], [5.198, 10.013, 6.141], [8.784, 0.248, 9.905], [8.448, 8.192, 6.577], [7.799, 5.266, 10.279], [0.632, 9.966, 12.538], [10.499, 6.681, 6.176], [5.989, 3.708, 5.454], [3.509, 2.368, 10.867], [2.709, 7.668, 10.421], [3.377, 1.341, 7.394], [8.506, 7.675, 15.921], [1.363, 6.176, 6.916], [1.027, 0.116, 11.119], [5.959, 2.256, 6.204], [5.608, 2.261, 12.603], [1.162, 3.162, 7.28], [6.44, 9.789, 7.162], [7.52, 6.922, 12.306], [1.416, 6.692, 10.128], [10.351, 10.193, 10.082], [8.837, 1.728, 7.424], [5.156, 6.067, 6.084], [8.263, 9.516, 8.98], [6.666, 4.734, 7.824], [5.213, 7.354, 9.282], [9.359, 8.541, 14.873], [4.788, 8.552, 5.537], [7.479, 4.113, 12.564], [4.795, 5.949, 9.993], [4.737, 2.256, 7.304], [8.156, 10.532, 11.341], [1.644, 3.34, 8.835], [6.424, 5.077, 6.23], [6.594, 3.21, 13.548], [5.853, 0.353, 17.777], [5.718, 4.28, 14.434], [2.884, 0.426, 14.869], [8.926, 6.031, 8.094], [8.643, 1.626, 9.032], [3.774, 10.405, 6.81], [4.134, 2.795, 12.257], [8.102, 5.444, 11.876], [4.245, 7.67, 8.041], [7.83, 5.786, 5.729], [5.013, 8.593, 10.393], [1.404, 4.589, 6.593], [9.544, 5.262, 14.945], [10.414, 5.86, 13.718], [8.938, 6.659, 6.584], [8.978, 0.225, 6.812], [1.08, 1.732, 10.907], [2.813, 1.052, 8.891], [9.674, 5.38, 12.342], [2.234, 2.211, 9.87], [1.496, 5.711, 13.89], [3.739, 5.717, 11.21], [4.052, 6.671, 12.463], [8.029, 9.513, 7.37], [2.003, 10.696, 17.455], [9.462, 1.969, 23.024], [4.214, 9.803, 21.923], [0.715, 8.364, 23.447], [5.963, 1.968, 23.024], [8.352, 5.757, 16.423], [9.462, 7.219, 23.023], [2.812, 8.711, 18.87], [2.464, 8.686, 21.63], [7.712, 9.806, 21.926], [2.463, 7.215, 23.02], [5.787, 3.374, 18.397], [0.71, 5.923, 23.389], [0.713, 4.552, 21.921], [9.33, 7.116, 19.48], [7.708, 5.925, 23.396], [5.831, 1.535, 19.348], [3.718, 1.956, 19.112], [7.714, 3.118, 23.45], [10.183, 7.538, 13.769], [5.963, 3.438, 21.634], [4.12, 4.674, 16.451], [7.714, 8.367, 23.45], [4.212, 8.364, 23.449], [7.712, 4.555, 21.924], [0.629, 3.945, 19.345], [4.352, 6.856, 16.752], [9.191, 3.462, 18.672], [7.283, 7.252, 19.29], [2.463, 3.436, 21.629], [4.211, 3.114, 23.448], [6.019, 8.836, 18.91], [7.708, 0.676, 23.398], [9.451, 0.716, 21.439], [3.25, 2.759, 13.677], [4.795, 7.123, 18.969], [0.715, 3.114, 23.448], [2.458, 0.711, 21.438], [2.769, 6.841, 19.556], [4.043, 4.882, 19.78], [7.815, 4.657, 19.84], [5.986, 3.485, 16.343], [4.584, 10.045, 19.865], [2.502, 6.236, 17.705], [0.171, 9.249, 15.545], [0.714, 9.802, 21.922], [9.462, 8.69, 21.635], [5.958, 0.715, 21.438], [0.71, 0.673, 23.391], [4.213, 4.553, 21.921], [2.46, 5.961, 21.437], [2.053, 2.746, 16.11], [8.072, 3.76, 16.962], [5.963, 7.216, 23.023], [5.957, 5.964, 21.437], [6.03, 5.399, 19.195], [9.506, 8.882, 18.444], [0.714, 10.265, 19.875], [4.213, 0.673, 23.394], [6.339, 5.692, 17.125], [5.964, 8.689, 21.635], [7.512, 9.934, 19.837], [9.451, 5.965, 21.438], [4.591, 10.152, 16.117], [9.33, 10.802, 19.252], [9.463, 3.44, 21.635], [2.463, 1.966, 23.021], [2.651, 10.724, 19.275], [4.213, 5.922, 23.393], [5.547, 8.517, 17.008], [7.916, 1.971, 19.438], [9.982, 1.677, 17.996], [5.681, 8.047, 13.289], [2.682, 3.774, 18.11], [0.781, 1.384, 16.648], [3.1, 8.474, 16.004], [9.24, 8.638, 11.855], [8.42, 9.373, 13.886], [4.577, 1.912, 15.943], [3.603, 5.182, 14.152], [1.135, 8.615, 17.503], [3.741, 9.121, 12.655], [9.494, 5.801, 18.002], [1.98, 9.092, 14.091], [5.65, 9.854, 14.596], [4.882, 6.842, 14.868], [0.799, 7.251, 19.595], [0.122, 7.328, 10.763], [7.279, 0.405, 14.192], [7.151, 2.315, 14.76]]}, "run_times": ["melt and quench of 2 cells with the learned potential PET-MAD, 64 runs (162 atoms): 1,920 to 5,790 s each on 4 vCPUs (AMD EPYC, Intel Xeon).", "r²SCAN relaxation, 128 runs (162 atoms): 92 to 1,271 s each on 16 vCPUs (AMD EPYC, Intel Xeon).", "HSE06 single point, 4 runs (162 atoms): 438 to 804 s each on 16 vCPUs (AMD EPYC, Intel Xeon)."]}